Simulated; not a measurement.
{"formula": "Ag5Au4Zn", "space_group": "P-1", "property": "Bader charges", "method": {"name": "r²SCAN, with Bader's analysis of the density", "program": "our DFT code", "known_error": "In our tests on over 100 crystals, our DFT code's and VASP's mean charges of an element differed by 0.01 e in the median, and by about 0.3 e at most, in perchlorates, where our DFT code's match a calculation with all the electrons."}, "notes": ["Sites are numbered by element in the order of the structure's list, and are given only where an element's atoms differ by 0.05 e or more.", "A Bader charge is not an oxidation state: in a salt it's usually smaller, and in an alloy it also counts how the atoms share the space.", "Our own script averages the atoms' charges, and gives any maximum of the density on a bond between two like atoms of a non-metal or metalloid to those atoms.", "Electrons between the atoms, as in an electride, count as an atom's unless the density has a maximum there.", "The values leave out spin–orbit coupling."], "values": {"mean_charges_e": {"Ag": 0.14, "Au": -0.31, "Zn": 0.55}, "charges_of_unlike_sites_e": {"Ag1": 0.08, "Ag2": 0.16, "Ag3": 0.15}, "mean_basin_volumes_Å3": {"Ag": 16.1, "Au": 19.3, "Zn": 12.6}}, "structure": {"cell": {"a": 4.994, "b": 5.819, "c": 6.41, "alpha": 76.87, "beta": 75.16, "gamma": 73.68}, "sites": [["Ag", "1a", 0, 0, 0], ["Ag", "2i", 0.1994, 0.2996, 0.6066], ["Ag", "2i", 0.3951, 0.1005, 0.2015], ["Au", "2i", 0.1961, 0.7943, 0.6051], ["Au", "2i", 0.3998, 0.5988, 0.1951], ["Zn", "1c", 0, 0.5, 0]], "relaxed_in": "r²SCAN", "starting_structure": "a calculated one from the Alexandria database"}, "ground_state": {"method": "r²SCAN", "program": "our DFT code", "energy_above_hull_meV_per_atom": 19, "magnetic_order": "none"}, "run_times": {"this_property": ["Our DFT code, r²SCAN single point with Bader charges (10 atoms, 560 k-points): 31 s on 16 vCPUs (AMD EPYC)."]}}